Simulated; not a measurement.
{"series": "Ions by the loss of Cl from ZrCl2(OMe)ₙ, in the gas", "what_changes": "the number of OMe ligands, n", "about": "These values are gathered from the members' own records, and the series may have further members that aren't given here. A pair of members is compared in the methods that have both. The methods disagree on it if two put it in opposite orders, each by more than any stated margin, and it's otherwise too close to tell if one is within that margin. Signs are counted likewise. A percentage is null where the mean size is within the margin. Agreement between methods doesn't show that they're right.", "quantities": [{"quantity": "the threshold at 0 K of dissociative attachment, with the electron on what is lost, in eV", "methods_and_checks": ["A threshold is the least energy that an electron has to bring for the parts at rest, with no barrier or resonance calculated, and a negative one means that the step gives out energy. Single points in PySCF, in a triple-zeta basis with diffuse functions (quadruple zeta for CCSD(T)), on ωB97X-D3(BJ) structures, with a shared spin–orbit shift and, unless the value is vertical, zero-point energy. A member may never have been made. Each ion has the lowest form that any start reached. Other isomers weren't searched for, and may lie lower. Thresholds of attachment aren't checked against measurements."], "members": [{"member": "e⁻ + ZrCl2 → ZrCl + Cl⁻", "note": "The doublet of ZrCl lies too close to its quartet to be sure of its spin.", "ωB97M-V": 1.77, "PBE0-D3(BJ)": 1.74, "r²SCAN-D4": 1.72, "B2GP-PLYP-D3(BJ)": 1.94, "CCSD(T)": 1.92}, {"member": "e⁻ + ZrCl2(OMe) → ZrCl(OMe) + Cl⁻", "note": "The singlet of ZrCl(OMe) lies too close to its triplet to be sure of its spin.", "ωB97M-V": 1.83, "PBE0-D3(BJ)": 1.8, "r²SCAN-D4": 1.82, "B2GP-PLYP-D3(BJ)": 1.9, "CCSD(T)": 1.88}, {"member": "e⁻ + ZrCl2(OMe)2 → ZrCl(OMe)2 + Cl⁻", "ωB97M-V": 1.5, "PBE0-D3(BJ)": 1.53, "r²SCAN-D4": 1.53, "B2GP-PLYP-D3(BJ)": 1.62, "CCSD(T)": 1.57}], "agreement": {"margin": 0.05, "all methods": {"on_each_member's_sign": {"agree": 3, "disagree": 0}, "on_each_pair's_order": {"agree": 2, "disagree": 0, "too_close_to_tell": 1}}, "PBE0-D3(BJ) against ωB97M-V": {"on_each_member's_sign": {"agree": 3, "disagree": 0}, "on_each_pair's_order": {"agree": 3, "disagree": 0}, "mean_difference": -0.01, "mean_absolute_difference_as_percent_of_the_mean_size": 1.8, "mean_absolute_difference_in_changes_between_members_as_percent_of_their_mean_size": 18.2}, "r²SCAN-D4 against ωB97M-V": {"on_each_member's_sign": {"agree": 3, "disagree": 0}, "on_each_pair's_order": {"agree": 3, "disagree": 0}, "mean_difference": -0.01, "mean_absolute_difference_as_percent_of_the_mean_size": 1.8, "mean_absolute_difference_in_changes_between_members_as_percent_of_their_mean_size": 24.2}, "B2GP-PLYP-D3(BJ) against ωB97M-V": {"on_each_member's_sign": {"agree": 3, "disagree": 0}, "on_each_pair's_order": {"agree": 2, "disagree": 0, "too_close_to_tell": 1}, "mean_difference": 0.12, "mean_absolute_difference_as_percent_of_the_mean_size": 7.1, "mean_absolute_difference_in_changes_between_members_as_percent_of_their_mean_size": 30.3}, "CCSD(T) against ωB97M-V": {"on_each_member's_sign": {"agree": 3, "disagree": 0}, "on_each_pair's_order": {"agree": 2, "disagree": 0, "too_close_to_tell": 1}, "mean_difference": 0.09, "mean_absolute_difference_as_percent_of_the_mean_size": 5.3, "mean_absolute_difference_in_changes_between_members_as_percent_of_their_mean_size": 30.3}}}, {"quantity": "the threshold at 0 K of dissociative ionisation, in eV", "methods_and_checks": ["A threshold is the least energy that an electron has to bring for the parts at rest, with no barrier or resonance calculated, and a negative one means that the step gives out energy. Single points in PySCF, in a triple-zeta basis with diffuse functions (quadruple zeta for CCSD(T)), on ωB97X-D3(BJ) structures, with a shared spin–orbit shift and, unless the value is vertical, zero-point energy. A member may never have been made. Each ion has the lowest form that any start reached. Other isomers weren't searched for, and may lie lower. The check that follows covers only the members that are marked as within it. On 16 measured thresholds of dissociative ionisation (of halomethanes, three hydrides and three carbonyls), ωB97M-V is off by a mean of 0.25 eV (2.1%), which passes the limit of 3% that was set beforehand, as do its trends."], "members": [{"member": "e⁻ + ZrCl2 → ZrCl⁺ + Cl + 2 e⁻", "ωB97M-V": 11.88, "PBE0-D3(BJ)": 11.89, "r²SCAN-D4": 11.95, "B2GP-PLYP-D3(BJ)": 11.9, "CCSD(T)": 11.92}, {"member": "e⁻ + ZrCl2(OMe) → ZrCl(OMe)⁺ + Cl + 2 e⁻", "ωB97M-V": 11.82, "PBE0-D3(BJ)": 11.76, "r²SCAN-D4": 11.8, "B2GP-PLYP-D3(BJ)": 11.82, "CCSD(T)": 11.86}, {"member": "e⁻ + ZrCl2(OMe)2 → ZrCl(OMe)2⁺ + Cl + 2 e⁻", "ωB97M-V": 11.57, "PBE0-D3(BJ)": 11.51, "r²SCAN-D4": 11.54, "B2GP-PLYP-D3(BJ)": 11.55, "CCSD(T)": 11.58}], "agreement": {"margin": 0.05, "all methods": {"on_each_member's_sign": {"agree": 3, "disagree": 0}, "on_each_pair's_order": {"agree": 3, "disagree": 0}}, "PBE0-D3(BJ) against ωB97M-V": {"on_each_member's_sign": {"agree": 3, "disagree": 0}, "on_each_pair's_order": {"agree": 3, "disagree": 0}, "mean_difference": -0.0367, "mean_absolute_difference_as_percent_of_the_mean_size": 0.4, "mean_absolute_difference_in_changes_between_members_as_percent_of_their_mean_size": 22.6}, "r²SCAN-D4 against ωB97M-V": {"on_each_member's_sign": {"agree": 3, "disagree": 0}, "on_each_pair's_order": {"agree": 3, "disagree": 0}, "mean_difference": 0.00667, "mean_absolute_difference_as_percent_of_the_mean_size": 0.3, "mean_absolute_difference_in_changes_between_members_as_percent_of_their_mean_size": 32.3}, "B2GP-PLYP-D3(BJ) against ωB97M-V": {"on_each_member's_sign": {"agree": 3, "disagree": 0}, "on_each_pair's_order": {"agree": 3, "disagree": 0}, "mean_difference": 0.0, "mean_absolute_difference_as_percent_of_the_mean_size": 0.1, "mean_absolute_difference_in_changes_between_members_as_percent_of_their_mean_size": 12.9}, "CCSD(T) against ωB97M-V": {"on_each_member's_sign": {"agree": 3, "disagree": 0}, "on_each_pair's_order": {"agree": 3, "disagree": 0}, "mean_difference": 0.03, "mean_absolute_difference_as_percent_of_the_mean_size": 0.3, "mean_absolute_difference_in_changes_between_members_as_percent_of_their_mean_size": 9.7}}}, {"quantity": "the threshold at 0 K of dissociative attachment, with the electron on what remains, in eV", "methods_and_checks": ["A threshold is the least energy that an electron has to bring for the parts at rest, with no barrier or resonance calculated, and a negative one means that the step gives out energy. Single points in PySCF, in a triple-zeta basis with diffuse functions (quadruple zeta for CCSD(T)), on ωB97X-D3(BJ) structures, with a shared spin–orbit shift and, unless the value is vertical, zero-point energy. A member may never have been made. Each ion has the lowest form that any start reached. Other isomers weren't searched for, and may lie lower. Thresholds of attachment aren't checked against measurements."], "members": [{"member": "e⁻ + ZrCl2 → ZrCl⁻ + Cl", "note": "In the reference determinant of B2GP-PLYP-D3(BJ), ZrCl⁻ is a mixture of spins (⟨S²⟩ is 2.22, against 2.00 for a pure triplet), which makes B2GP-PLYP-D3(BJ) less sure.", "ωB97M-V": 4.23, "PBE0-D3(BJ)": 4.32, "r²SCAN-D4": 4.39, "B2GP-PLYP-D3(BJ)": 4.37, "CCSD(T)": 4.15}, {"member": "e⁻ + ZrCl2(OMe) → ZrCl(OMe)⁻ + Cl", "ωB97M-V": 4.29, "PBE0-D3(BJ)": 4.44, "r²SCAN-D4": 4.61, "B2GP-PLYP-D3(BJ)": 4.36, "CCSD(T)": 4.23}, {"member": "e⁻ + ZrCl2(OMe)2 → ZrCl(OMe)2⁻ + Cl", "ωB97M-V": 4.52, "PBE0-D3(BJ)": 4.58, "r²SCAN-D4": 4.68, "B2GP-PLYP-D3(BJ)": 4.55, "CCSD(T)": 4.41}], "agreement": {"margin": 0.05, "all methods": {"on_each_member's_sign": {"agree": 3, "disagree": 0}, "on_each_pair's_order": {"agree": 2, "disagree": 0, "too_close_to_tell": 1}}, "PBE0-D3(BJ) against ωB97M-V": {"on_each_member's_sign": {"agree": 3, "disagree": 0}, "on_each_pair's_order": {"agree": 3, "disagree": 0}, "mean_difference": 0.1, "mean_absolute_difference_as_percent_of_the_mean_size": 2.3, "mean_absolute_difference_in_changes_between_members_as_percent_of_their_mean_size": 31.0}, "r²SCAN-D4 against ωB97M-V": {"on_each_member's_sign": {"agree": 3, "disagree": 0}, "on_each_pair's_order": {"agree": 3, "disagree": 0}, "mean_difference": 0.213, "mean_absolute_difference_as_percent_of_the_mean_size": 4.9, "mean_absolute_difference_in_changes_between_members_as_percent_of_their_mean_size": 55.2}, "B2GP-PLYP-D3(BJ) against ωB97M-V": {"on_each_member's_sign": {"agree": 3, "disagree": 0}, "on_each_pair's_order": {"agree": 2, "disagree": 0, "too_close_to_tell": 1}, "mean_difference": 0.08, "mean_absolute_difference_as_percent_of_the_mean_size": 1.8, "mean_absolute_difference_in_changes_between_members_as_percent_of_their_mean_size": 37.9}, "CCSD(T) against ωB97M-V": {"on_each_member's_sign": {"agree": 3, "disagree": 0}, "on_each_pair's_order": {"agree": 3, "disagree": 0}, "mean_difference": -0.0833, "mean_absolute_difference_as_percent_of_the_mean_size": 1.9, "mean_absolute_difference_in_changes_between_members_as_percent_of_their_mean_size": 17.2}}}]}